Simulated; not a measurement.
{"formula": "La3Ni3Sn", "space_group": "P6_3/m", "property": "Mössbauer parameters", "of": {"nucleus": "119Sn"}, "method": {"name": "r²SCAN", "program": "dft", "known_error": "In our tests its isomer shifts missed 27 measured ones by 0.12 mm/s on average, and its splittings were typically a quarter off, and too large for tin(II)."}, "notes": ["The parameters are for atoms at rest. Velocities are for the γ ray of 23.87 keV. The splitting has the sign of eQVzz, for the excited level's tabulated quadrupole moment Q of −132 mb (Stone, IAEA, INDC(NDS)-0833, 2021).", "The isomer shift is against CaSnO₃ or SnO₂, from the density at the nucleus by a straight line that is fitted to the measured shifts of 27 sites. How well it ranks similar crystals hasn't been tested.", "Spin–orbit coupling is left out, which can move the gradients at and beside Sn. In our tests it moved some heavy elements' by next to nothing, and Bi's in Bi₂Se₃ by over half."], "structure": {"cell": {"a": 9.812, "c": 4.119}, "sites": [["La", "6h", 0.3684, 0.0577, 0.25], ["Ni", "6h", 0.0171, 0.8662, 0.25], ["Sn", "2c", "1/3", "2/3", 0.25]], "relaxed_in": "r²SCAN", "starting_structure": "a calculated one from the Alexandria database"}, "values": {"sites": {"Sn": {"isomer_shift_mm_per_s": 2.02, "quadrupole_splitting_mm_per_s": -1.38, "Vzz_1e21_V_per_m2": 16.7, "asymmetry": 0, "Vzz_axis": "along c"}}}, "ground_state": {"method": "r²SCAN", "program": "dft", "energy_above_hull_meV_per_atom": 34, "magnetic_order": "none"}, "notes_on_the_results": {"notes": ["By Löwdin's projections, Sn's valence shell holds 1.48 s and 3.10 p electrons, of which the p orbital along the axis of Vzz holds 0.90 electrons, and the two across it 1.10 each on average. These counts move charge from anions to cations, so they compare only between sites with like neighbours, and to about 0.03 electron. In our tests an imbalance of under 0.2 electron followed the gradient poorly. In a few test crystals an s electron was worth about +3.6 mm/s of shift, and a p electron −0.4."]}, "run_times": {"this_property": ["r²SCAN single point with electric field gradients, 2 runs (14 atoms): 13 s (300 k-points) and 32 s (784 k-points) on 16 vCPUs (AMD EPYC).", "r²SCAN single point (14 atoms, 300 k-points): 17 s on 16 vCPUs (AMD EPYC).", "Together these used 17 vCPU-minutes."]}}